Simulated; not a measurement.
{"formula": "Fe3C", "space_group": "P6_322", "property": "magnetocrystalline anisotropy and orbital moments", "method": {"name": "r²SCAN with spin–orbit coupling, in the projected form, by second variation, summed by tetrahedra, without the spins' canting", "program": "dft", "known_error": "On 20 ferromagnetic metals in our tests, given their measured structures and orders, it had the measured easy direction for 16 and the anisotropy constant within a factor of two for 10, but another order can reverse its sign. r²SCAN has no unique form for spins that can tilt. On 60 random magnets with small cells, in the DFT code but with smearing, older PAW data and coarser k-meshes, the spin–orbit part in its multicollinear form, which we trust less, differed from the projected form's by a median of 21%, and had the other sign for 6."}, "notes": ["The anisotropy field is 2K/M, the magnetic hardness is √(K/μ₀M²), and the bound on the energy product is for a coercivity as large as that field.", "The anisotropy is for 0 K, and includes the dipolar energy. We haven't tested the orbital moments against measurements.", "The remaining notes are on the crystal's structure and ground state.", "r²SCAN puts the magnetic metals Cr, Fe and Co too low in energy beside many of their compounds, so one that has been made can seem unstable, most of all where that element is among its competing phases.", "r²SCAN can give a metal moments that are too large, or that the real one lacks, and can choose the wrong order."], "values": {"anisotropy_constant_MJ_per_m3": 1.27, "anisotropy_energy_meV_per_magnetic_atom": 0.11, "easy_axis": "c", "direction_is_clear_of_the_k_point_error": true, "anisotropy_field_T": 1.6, "magnetic_hardness_parameter": 0.63, "bound_on_the_energy_product_kJ_per_m3": 795, "spin_magnetisation_T": 2.0, "orbital_moments_μB": {"spins along c": {"Fe": 0.065, "C": -0.002}, "spins along a": {"Fe": 0.059, "C": -0.002}}}, "measured": ["Measured on Fe3C (cementite, Pnma): magnetic anisotropy constant 0.334 MJ/m³ (magnetocrystalline anisotropy energy).", "Measured on Fe3C (cementite, Pnma): magnetic anisotropy constant 0.334 MJ/m³ (single crystal, 5 K, magnetocrystalline anisotropy energy, easy axis c, hard axis a).", "Measured on Fe3C (Pnma): saturation magnetisation 1.5 T."], "structure": {"cell": {"a": 4.664, "c": 4.32}, "sites": [["Fe", "6g", 0.3165, 0, 0], ["C", "2c", "1/3", "2/3", 0.25]], "relaxed_in": "r²SCAN", "starting_structure": "a calculated one from the Materials Project"}, "ground_state": {"method": "r²SCAN", "program": "dft", "energy_above_hull_meV_per_atom": 149, "magnetic_order": "ferromagnetic"}, "notes_on_the_results": {"notes": ["Spin–orbit coupling is added to the collinear state by second variation. In r²SCAN the spin moments within atomic spheres are Fe 2.31, C −0.18 μB.", "The easy axis is c. Spins at right angles to it, along a, cost 0.107 meV per magnetic atom more, so K = 1.27 MJ/m³, to within about 0.06 from the k-points and how they are summed.", "In meV per magnetic atom, the energy along a less that along c is made of +0.108 from spin–orbit coupling in second variation with smearing, −0.004 from removing the smearing and +0.003 from the dipolar fields between the atoms (without a sample's shape). Half the change in each element's spin–orbit energy is Fe +0.104, C +0.000. That splits what two elements cause together equally between them, and would add up to the first part if second order were exact.", "Orbital moments are means over a site's atoms, projected on orthogonalised (Löwdin) atomic orbitals, in second variation, and positive where parallel to the atom's spin.", "The dipolar part is summed over the spin density of the run without spin–orbit coupling. It leaves out each atom's field on itself, taking an atom to be all the points that lie nearest to it.", "In its projected form, r²SCAN sees the spin density only along the direction that is being tested, so a tilt of the spins away from that direction has no exchange field. Symmetry lets the spins cant when they lie along some of these directions. The projected form leaves out the energy of that canting, which can exceed the whole anisotropy, and reverse its sign.", "The finest k-mesh has 15,552 points. The directions' energies are summed on it by tetrahedra, which have no smearing but converge more slowly with the k-mesh. The density, the spin and orbital moments and the elements' shares have a Gaussian smearing of 0.1 eV. The PAW data and the cutoff, of 561 eV, are the defaults of the DFT code."]}, "run_times": {"this_property": ["r²SCAN single point (8 atoms, 576 k-points, spin-polarised): 19 s on 4 vCPUs (Intel Xeon).", "NumPy and SciPy, dipolar sum over the spin density: 4 s on 4 vCPUs (Intel Xeon).", "r²SCAN single point with force-theorem magnetic anisotropy, continued from the converged state, 2 runs (8 atoms, 576 k-points, spin-polarised): 3.3 min (4,608-point k-mesh for the non-self-consistent bands) and 6.9 min (15,552-point k-mesh for the non-self-consistent bands) on 4 vCPUs (Intel Xeon).", "Together these used 42 vCPU-minutes."]}}